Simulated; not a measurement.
{"material": "amorphous Ba₀.₉Al₀.₁O₁.₀₅ on 4H-SiC", "family": "amorphous insulators on GaN and silicon carbide", "design": {"channel": "4H-SiC", "host": "Ba", "guest": "Al", "share": 0.1, "nitrogen": 0}, "what": "one cell of amorphous Ba₀.₉Al₀.₁O₁.₀₅", "formula": "Al4Ba40O46", "method": "Quenched from the melt with the learned potential PET-MAD, which also gave the vibrations, and relaxed with its cell in r²SCAN (our DFT code). The gap with vibrations is from one snapshot, so its difference from the gap at rest is noisy. A gap is at Γ. It passes over one filled level for every 20 anions, and up to as many empty ones that are spread over fewer than ten atoms. Our DFT code is version 0.2.0, and VASP is version 6.6.1, in our patched build r10. PET-MAD gives forces in two ways, as the gradient of its energy and by a quicker direct prediction, which needn't agree with it. This cell was quenched with the gradient, and the glasses in the method's own check against measurements with the direct forces. The optical permittivity is from r²SCAN in VASP.", "check_against_measurements": {"summary": "Barriers for holes were compared with 18 photoemission values from three groups, mostly of simple oxides on GaN. A change of insulator within one group's values was 0.63 eV off, against 1.03 eV for predicting no change, but among the metal oxides alone it was hardly better than predicting no change. Barriers for electrons failed the same check (1.6 eV off, no better than no change), and oxynitrides, the interface's own dipole and the other properties are unchecked.", "properties": {"barrier for holes": {"bar": "missed, with an error in a change of 0.63 eV, where 0.5 was allowed and predicting no change gives 1.03", "least_change_taken_as_resolved": "0.65 eV"}}, "failed": {"barrier for electrons": "an error in a change of 1.63 eV, against a bar of 0.50 and 1.60 for predicting no change"}}, "known_limit": "Against 12 measured cases on GaN and SiC, ten of this method's conduction edges were within about 0.8 eV, as often high as low. MgO's was about 3 eV too low, and that of an oxide of Al and Ti 1.5 eV too high. So a change in the barrier for electrons between insulators was no better than predicting none.", "caveats": ["By our own rule, a cell is partly crystallised if its cations' strongest Bragg peak is over half a perfect crystal's. Glassy ones have 0.15 to 0.4 of it, and some lie between.", "The hybrid's gaps of these glasses can miss those of real films by about 2 eV either way. Silica's is 9.9 eV against a measured 8.9 (Afanas'ev and Stesmans, 2000), and MgO's barriers on GaN are 2.3 eV for holes and 0.1 for electrons, against a measured 1.2 and 2.8 (Supardan and colleagues, 2019)."], "quench_ps": 13.8, "partly_crystallised": false, "density_g_cm3": 5.249, "optical_permittivity_zz": 3.619, "gap_ev": {"r2scan": 2.509, "hse06": 3.405, "dielectric_dependent_pbe0": 4.337, "dielectric_dependent_pbe0_with_vibrations": 4.209}, "cations": {"Al": {"anions_around": 4.0, "median_bond_angstrom": 1.782}, "Ba": {"anions_around": 5.0, "median_bond_angstrom": 2.667}}, "largest_force_left_ev_angstrom": 0.06, "structure_from_learned_potential": {"lattice_angstrom": [[12.773, 0.0, 0.0], [0.0, 12.773, 0.0], [0.0, 0.0, 12.773]], "sites_fractional": [["Ba", 0.4818, 0.883, 0.9835], ["Ba", 0.7861, 0.5793, 0.7166], ["O", 0.9622, 0.0175, 0.706], ["O", 0.0328, 0.1174, 0.8949], ["Ba", 0.0702, 0.2788, 0.0376], ["Ba", 0.1772, 0.1909, 0.7772], ["Ba", 0.0851, 0.4894, 0.7755], ["O", 0.343, 0.6333, 0.3106], ["Ba", 0.4537, 0.5585, 0.4881], ["Ba", 0.2619, 0.7288, 0.1343], ["O", 0.1365, 0.4643, 0.3978], ["O", 0.5144, 0.2436, 0.6759], ["Ba", 0.9014, 0.7602, 0.5533], ["Ba", 0.6127, 0.3182, 0.2677], ["O", 0.93, 0.9183, 0.9129], ["O", 0.4988, 0.9717, 0.5108], ["O", 0.6293, 0.5027, 0.0578], ["Al", 0.5445, 0.3967, 0.0362], ["O", 0.9615, 0.9475, 0.4913], ["O", 0.7277, 0.6616, 0.5432], ["Ba", 0.2734, 0.0205, 0.227], ["O", 0.2518, 0.1333, 0.6028], ["O", 0.759, 0.3825, 0.7476], ["O", 0.4127, 0.6809, 0.9962], ["O", 0.4905, 0.406, 0.9085], ["O", 0.2142, 0.1378, 0.0765], ["O", 0.1576, 0.895, 0.1309], ["O", 0.4178, 0.8927, 0.1833], ["Ba", 0.4104, 0.9994, 0.7075], ["O", 0.9494, 0.6197, 0.1037], ["Ba", 0.7482, 0.1273, 0.066], ["Ba", 0.9996, 0.5128, 0.2823], ["Ba", 0.5243, 0.6203, 0.1856], ["Ba", 0.589, 0.8013, 0.5955], ["O", 0.6074, 0.2728, 0.0436], ["Al", 0.9327, 0.0383, 0.8415], ["O", 0.3859, 0.7343, 0.5587], ["O", 0.7554, 0.6772, 0.89], ["O", 0.3496, 0.3811, 0.488], ["Ba", 0.3816, 0.841, 0.3979], ["O", 0.6021, 0.5056, 0.3514], ["Ba", 0.8921, 0.2401, 0.7063], ["Ba", 0.6615, 0.0827, 0.4833], ["O", 0.6788, 0.7401, 0.2274], ["O", 0.218, 0.8798, 0.759], ["O", 0.3815, 0.0481, 0.8972], ["Ba", 0.561, 0.6072, 0.8755], ["Ba", 0.1477, 0.9681, 0.5792], ["O", 0.148, 0.5072, 0.1377], ["O", 0.0071, 0.4578, 0.9654], ["O", 0.0688, 0.3187, 0.678], ["O", 0.8085, 0.1017, 0.8524], ["O", 0.9745, 0.6503, 0.7013], ["Ba", 0.7303, 0.8951, 0.8328], ["O", 0.5275, 0.5358, 0.6837], ["Al", 0.0601, 0.5619, 0.0409], ["Ba", 0.2982, 0.4462, 0.2825], ["O", 0.2433, 0.5544, 0.6807], ["Ba", 0.8832, 0.1054, 0.3266], ["Ba", 0.035, 0.8458, 0.3132], ["Ba", 0.3762, 0.2184, 0.9968], ["Ba", 0.6296, 0.2564, 0.8321], ["O", 0.4394, 0.4022, 0.129], ["Ba", 0.3812, 0.4025, 0.7209], ["Ba", 0.6391, 0.3931, 0.5779], ["O", 0.2036, 0.914, 0.3925], ["O", 0.7723, 0.9232, 0.6172], ["Ba", 0.8161, 0.7876, 0.0863], ["Ba", 0.4215, 0.1965, 0.5086], ["O", 0.9256, 0.1952, 0.1511], ["Ba", 0.1605, 0.3079, 0.5102], ["O", 0.6973, 0.1129, 0.2749], ["Ba", 0.0468, 0.7709, 0.8347], ["O", 0.5997, 0.2618, 0.446], ["O", 0.6666, 0.9358, 0.0323], ["O", 0.8467, 0.1317, 0.5464], ["O", 0.8827, 0.937, 0.2115], ["Ba", 0.6202, 0.9293, 0.2296], ["Ba", 0.0044, 0.0186, 0.0834], ["Ba", 0.8149, 0.5098, 0.9892], ["Ba", 0.1785, 0.623, 0.5012], ["O", 0.1394, 0.6418, 0.96], ["Al", 0.8821, 0.0053, 0.591], ["Ba", 0.7528, 0.6213, 0.3582], ["O", 0.2496, 0.337, 0.8854], ["O", 0.5299, 0.84, 0.7809], ["Ba", 0.2093, 0.9749, 0.9403], ["Ba", 0.3027, 0.4987, 0.9861], ["O", 0.9936, 0.6707, 0.3957], ["Ba", 0.3375, 0.7165, 0.7445]]}, "structure_after_r2scan": {"lattice_angstrom": [[13.413, 0.335, 0.158], [0.335, 12.223, -0.492], [0.158, -0.492, 12.258]], "sites_fractional": [["Ba", 0.4931, 0.8749, 0.9915], ["Ba", 0.8476, 0.5677, 0.7057], ["O", 0.9258, 0.0033, 0.7254], ["O", 0.0387, 0.1206, 0.8923], ["Ba", 0.0876, 0.291, 0.0423], ["Ba", 0.188, 0.1871, 0.7618], ["Ba", 0.1353, 0.4766, 0.7444], ["O", 0.3447, 0.636, 0.3069], ["Ba", 0.4234, 0.5587, 0.4891], ["Ba", 0.2716, 0.747, 0.1413], ["O", 0.1314, 0.464, 0.387], ["O", 0.5113, 0.1695, 0.7218], ["Ba", 0.8946, 0.7695, 0.5441], ["Ba", 0.5537, 0.3158, 0.2914], ["O", 0.9258, 0.9351, 0.949], ["O", 0.494, 0.9917, 0.4631], ["O", 0.6442, 0.4972, 0.0612], ["Al", 0.5554, 0.3977, 0.0347], ["O", 0.9313, 0.9743, 0.4934], ["O", 0.7557, 0.6299, 0.5392], ["Ba", 0.2891, 0.0693, 0.2021], ["O", 0.2686, 0.0634, 0.6088], ["O", 0.7753, 0.4089, 0.7886], ["O", 0.4156, 0.6804, 0.9836], ["O", 0.5124, 0.4068, 0.8987], ["O", 0.2384, 0.1717, 0.0431], ["O", 0.1572, 0.9253, 0.1534], ["O", 0.4087, 0.8909, 0.1983], ["Ba", 0.4308, 0.9791, 0.697], ["O", 0.9678, 0.6295, 0.0836], ["Ba", 0.7367, 0.118, 0.0934], ["Ba", 0.9992, 0.5041, 0.2616], ["Ba", 0.5194, 0.6283, 0.194], ["Ba", 0.6001, 0.763, 0.5915], ["O", 0.5973, 0.258, 0.0402], ["Al", 0.929, 0.047, 0.8676], ["O", 0.4095, 0.7584, 0.5703], ["O", 0.7901, 0.6858, 0.8756], ["O", 0.2852, 0.2381, 0.3388], ["Ba", 0.3439, 0.8515, 0.414], ["O", 0.5965, 0.5079, 0.3653], ["Ba", 0.9167, 0.26, 0.7427], ["Ba", 0.6262, 0.118, 0.5436], ["O", 0.6709, 0.7565, 0.2442], ["O", 0.1804, 0.8479, 0.7704], ["O", 0.3762, 0.0045, 0.8966], ["Ba", 0.5909, 0.6063, 0.8626], ["Ba", 0.1123, 0.952, 0.6119], ["O", 0.148, 0.488, 0.1123], ["O", 0.0196, 0.4521, 0.9259], ["O", 0.0793, 0.296, 0.6429], ["O", 0.8219, 0.1368, 0.8966], ["O", 0.0145, 0.6492, 0.6669], ["Ba", 0.7374, 0.8919, 0.8334], ["O", 0.5488, 0.5532, 0.664], ["Al", 0.0724, 0.557, 0.0156], ["Ba", 0.2822, 0.4322, 0.2544], ["O", 0.2897, 0.5439, 0.6492], ["Ba", 0.8571, 0.1325, 0.3687], ["Ba", 0.0219, 0.8511, 0.3096], ["Ba", 0.4068, 0.2063, 0.9437], ["Ba", 0.6633, 0.2494, 0.8312], ["O", 0.4491, 0.4218, 0.1255], ["Ba", 0.4337, 0.3824, 0.7053], ["Ba", 0.664, 0.4369, 0.5487], ["O", 0.1535, 0.8272, 0.446], ["O", 0.7473, 0.9366, 0.6161], ["Ba", 0.8151, 0.8095, 0.0994], ["Ba", 0.3798, 0.1704, 0.4936], ["O", 0.9945, 0.2423, 0.2472], ["Ba", 0.1088, 0.2735, 0.4274], ["O", 0.6737, 0.1515, 0.3172], ["Ba", 0.0295, 0.7608, 0.8526], ["O", 0.5131, 0.3204, 0.5035], ["O", 0.6684, 0.9413, 0.0392], ["O", 0.8114, 0.1595, 0.595], ["O", 0.8746, 0.979, 0.2161], ["Ba", 0.5887, 0.9454, 0.2758], ["Ba", 0.0083, 0.0527, 0.1155], ["Ba", 0.8256, 0.5105, 0.9801], ["Ba", 0.1536, 0.6352, 0.5117], ["O", 0.1573, 0.6302, 0.9409], ["Al", 0.8513, 0.0206, 0.6081], ["Ba", 0.7539, 0.6095, 0.33], ["O", 0.2831, 0.3426, 0.8323], ["O", 0.5631, 0.8151, 0.79], ["Ba", 0.2024, 0.974, 0.9389], ["Ba", 0.324, 0.4993, 0.9733], ["O", 0.9417, 0.679, 0.3633], ["Ba", 0.338, 0.7164, 0.7578]]}, "run_times": ["r²SCAN and HSE06 on the channel's crystal in our DFT code (8 atoms): 8 s on 16 vCPUs (Intel Xeon).", "melt and quench of the insulator on the channel with PET-MAD, 10 runs (264 atoms): 1,151 to 4,107 s each on 16 vCPUs (AMD EPYC).", "r²SCAN relaxation of the stack in our DFT code, 10 runs (360 atoms): 385 to 1,014 s each on 16 vCPUs (AMD EPYC, Intel Xeon).", "melt, quench and vibrations of the glass with PET-MAD, on its energy's gradient, 6 runs (90 atoms): 2,786 to 3,396 s each on 4 vCPUs (AMD EPYC).", "r²SCAN relaxation of the glass in our DFT code, 6 runs (90 atoms): 159 to 559 s each on 16 vCPUs (AMD EPYC).", "levels of the glass in our DFT code, once with HSE06 and twice with dielectric-dependent PBE0, 6 runs (90 atoms): 265 to 442 s each on 16 vCPUs (AMD EPYC)."]}